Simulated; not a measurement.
{"formula": "ScPd2In2", "space_group": "R-3m", "property": "optical response and colour of a metal", "method": {"name": "r²SCAN", "program": "dft", "known_error": "In our tests on 21 metals, its reflectance near 633 nm missed the measured one by 4 percentage points in the median, but by 19 to 28 in copper, TiN and AuAl₂, and in an earlier test by 38 in VN."}, "notes": ["The spectrum is that of independent particles, without local fields or spin–orbit coupling. The free electrons' damping isn't calculated, but taken as 0.1 eV. The transitions between bands are smeared by 0.1 eV, and their lifetimes, which would smooth peaks and dips, are left out.", "A reflectance is a flat surface's at normal incidence, and the colour is that of its mirror reflection in daylight. They and ε are means over polarisations. The film is free-standing and has that mean ε, and the sunlight is AM1.5G. The sphere is far smaller than the wavelength, and a value for a range is a mean over photon energy. The dip is the lowest clear local minimum from 390 to 750 nm, and its place is only rough.", "The lowest plasmon is taken as the first energy at which ε₁ rises through zero with an ε₂ under 2, or under 5 if that zero is sharp. The strongest peak of energy loss can lie far higher. Over 8 eV ε₁ often grazes zero, so the plasmon can be many eV wide, and another zero could have counted. Its energy hasn't been tested against measurement."], "caution": "The crystal's structure or ground state is in some doubt; see the notes after the results.", "values": {"unscreened_plasma_energy_of_free_electrons_eV": 4.4, "least_unscreened_plasma_energy_over_polarisations_eV": 3.77, "polarisation_of_plasmon_and_onset": "across c", "lowest_plasmon_eV": 11.58, "interband_onset_eV": null, "reflectance_percent": {"450 nm": 43, "550 nm": 53, "633 nm": 56, "650 nm": 57}, "permittivity_at_633_nm": {"ε1": -3.2, "ε2": 19}, "dip_in_reflectance": {"wavelength_nm": 460, "reflectance_percent": 42}, "interband_ε2": {"0.5 eV": 21, "0.75 eV": 32, "1 eV": 37, "1.25 eV": 41, "1.5 eV": 26, "2 eV": 19, "3 eV": 16, "5 eV": 8.3}, "plasmonic_quality_−ε1/ε2_at_633_nm": 0.17, "colour_CIELAB": {"L*": 78, "a*": 2, "b*": 9, "C*": 10}, "sunlight_absorbed_by_an_opaque_piece_percent": 42, "daylight_through_a_10_nm_film_percent": 29, "width_of_hyperbolic_range_eV": 0.0, "absorption_of_a_small_sphere_in_water_um2_per_um3": {"400 to 700 nm": 16, "700 to 1350 nm": 4.7}, "mean_interband_ε2_from_800_to_2500_nm": 33}, "structure": {"cell": {"a": 4.698, "c": 14.608}, "sites": [["Sc", "3a", 0, 0, 0], ["Pd", "6c", 0, 0, 0.4067], ["In", "6c", 0, 0, 0.218]], "relaxed_in": "r²SCAN", "starting_structure": "a calculated one from the Alexandria database"}, "ground_state": {"method": "r²SCAN", "program": "dft", "energy_above_hull_meV_per_atom": 94, "magnetic_order": "none"}, "notes_on_the_results": {"notes": ["The free electrons' plasma energy is 4.40 eV (4.7 across c and 3.8 along c). The plasmon is given for light polarised across c, where the crystal conducts best. That polarisation's ε₁ first rises through zero at 0.84 eV, but with an ε₂ of 32 that is too damped to count as a plasmon. The lowest zero that is sharp, or has little loss, is the plasmon at 11.58 eV.", "Up to 8 eV, the mean ε₂ of the transitions between bands has local peaks of 41 at 1.2 eV and 16 at 3.1 eV. For light polarised across c, the ε₂ of the transitions between bands is already over 1 at 0.3 eV, the lowest energy that is looked at, so no onset is given. A clear window, in which it stays under 1 just above the plasmon, is looked for only where the plasmon lies under 5 eV.", "The absorption of a small sphere of it in water has no strong, clear peak between 0.5 and 5 eV, but rises to 65 μm² per μm³ by 5 eV. The sphere's plasmon needs ε₁ near −3.5 and a small ε₂.", "From 3.06 eV to 3.57 eV, ε₁ is negative for one polarisation and positive for another, and that is the widest of several such stretches. But to count as hyperbolic it has to be larger in size than ε₂ in both, and no such range is 0.05 eV wide. Within that stretch it comes nearest at 3.40 eV, where ε is 2.2 + 14i across c and −6.7 + 16i along c.", "The remaining notes are on the crystal's structure and ground state.", "Another structure of this formula, one from Alexandria in space group P-3m1, lies 87 meV per atom below the crystal."]}, "run_times": {"this_property": ["r²SCAN single point with independent-particle optics (5 atoms, 675 k-points, 80 bands, k·p interpolation between the k-points): 83 s on 4 vCPUs (Intel Xeon)."]}}